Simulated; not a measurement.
{"material": "amorphous Al₀.₆Sc₀.₄O₁.₅ on InGaAs₂", "family": "amorphous insulators on silicon, germanium and other cubic channels", "design": {"channel": "InGaAs2", "host": "Al", "guest": "Sc", "share": 0.4, "nitrogen": 0}, "what": "one cell of amorphous Al₀.₆Sc₀.₄O₁.₅", "formula": "Al29Sc19O72", "method": "Quenched from the melt with the learned potential PET-MAD, which also gave the vibrations, and relaxed with its cell in r²SCAN (our DFT code). The gap with vibrations is from one snapshot, so its difference from the gap at rest is noisy. A gap is at Γ. It passes over one filled level for every 20 anions, and up to as many empty ones that are spread over fewer than ten atoms. The number of empty levels that are passed over is 1 in r²SCAN, 0 in HSE06, and in dielectric-dependent PBE0 0 at rest and 0 in the snapshot. So those four gaps may not all end on the same level. With no empty level passed over in each, and the same filled ones, the gaps would be 4.62, 5.82, 7.13 and 6.73 eV. Our DFT code is version 0.2.0, and VASP is version 6.6.1, in our patched build r10. PET-MAD gives forces in two ways, as the gradient of its energy and by a quicker direct prediction, which needn't agree with it. This cell was quenched with the gradient, and the glasses in the method's own check against measurements with the direct forces. The optical permittivity is from r²SCAN in VASP.", "check_against_measurements": {"summary": "This method failed its check, against internal photoemission from one group on 12 channels and photoemission from seven groups on silicon. Between channels, a change in the insulator's conduction edge over the channel's valence edge was 0.68 eV off (root mean square), where 0.5 was allowed and predicting no change gives 0.70. A change of insulator was 0.69 eV off for electrons, against 0.64, and 0.87 for holes, against 0.92. Without silica, both were about twice as far off as predicting no change. Against internal photoemission, the conduction edges of insulators other than silica lay 0.5 eV too low on silicon, on average, and 0.5 eV too high on germanium. Barriers for holes were 0.7 eV too high on average, and Al₂O₃'s and HfO₂'s on silicon 0.9 to 2.3 eV too high. Nine of the alloy channels weren't compared, SiGe among them. The channel's gap, which the barrier for electrons subtracts, is unchecked, as are the density, the permittivity and the bonds.", "properties": {}}, "caveats": ["By our own rule, a cell is partly crystallised if its cations' strongest Bragg peak is over half a perfect crystal's. Glassy ones have 0.15 to 0.4 of it, and some lie between.", "The hybrid's gaps of these glasses can miss those of real films by about 2 eV either way. Silica's is 9.9 eV against a measured 8.9 (Afanas'ev and Stesmans, 2000)."], "quench_ps": 14.1, "partly_crystallised": false, "density_g_cm3": 3.203, "optical_permittivity_zz": 3.247, "gap_ev": {"r2scan": 4.692, "hse06": 5.816, "dielectric_dependent_pbe0": 7.13, "dielectric_dependent_pbe0_with_vibrations": 6.726}, "cations": {"Al": {"anions_around": 4.276, "median_bond_angstrom": 1.789}, "Sc": {"anions_around": 6.053, "median_bond_angstrom": 2.127}}, "largest_force_left_ev_angstrom": 0.026, "structure_from_learned_potential": {"lattice_angstrom": [[11.337, 0.0, 0.0], [0.0, 11.337, 0.0], [0.0, 0.0, 11.337]], "sites_fractional": [["O", 0.5771, 0.1725, 0.1071], ["O", 0.4619, 0.6179, 0.878], ["O", 0.8882, 0.6617, 0.1873], ["O", 0.1128, 0.3057, 0.9854], ["O", 0.2076, 0.5456, 0.0325], ["O", 0.3693, 0.7134, 0.0636], ["O", 0.5852, 0.8332, 0.0551], ["Sc", 0.1606, 0.9127, 0.1801], ["Sc", 0.6517, 0.2247, 0.6627], ["O", 0.8041, 0.5825, 0.8386], ["O", 0.6925, 0.2714, 0.2929], ["O", 0.72, 0.3294, 0.5243], ["O", 0.3351, 0.3195, 0.4587], ["O", 0.063, 0.4927, 0.8296], ["Al", 0.1986, 0.7438, 0.6781], ["O", 0.3548, 0.7503, 0.6509], ["Al", 0.5744, 0.9763, 0.5138], ["Al", 0.6786, 0.8097, 0.6585], ["Sc", 0.1278, 0.058, 0.7274], ["Sc", 0.3844, 0.9244, 0.6838], ["O", 0.8109, 0.0628, 0.3694], ["Sc", 0.2024, 0.4357, 0.3351], ["Sc", 0.0793, 0.8836, 0.9038], ["Al", 0.8885, 0.9799, 0.6677], ["Sc", 0.7313, 0.4159, 0.8878], ["Sc", 0.6492, 0.5046, 0.5789], ["Al", 0.8342, 0.9586, 0.08], ["O", 0.8223, 0.7909, 0.0163], ["O", 0.4221, 0.6995, 0.4299], ["Al", 0.1569, 0.4079, 0.0877], ["Al", 0.3338, 0.415, 0.5788], ["Al", 0.1226, 0.97, 0.4778], ["O", 0.4171, 0.8802, 0.8632], ["O", 0.0584, 0.4582, 0.1942], ["Sc", 0.7093, 0.7303, 0.1582], ["Sc", 0.9627, 0.1202, 0.2947], ["Al", 0.4519, 0.8304, 0.1492], ["O", 0.5663, 0.9289, 0.6665], ["O", 0.0761, 0.6548, 0.6414], ["O", 0.7338, 0.3293, 0.0427], ["Sc", 0.3214, 0.0203, 0.9441], ["O", 0.258, 0.3408, 0.1841], ["Al", 0.13, 0.6023, 0.9078], ["O", 0.6672, 0.8702, 0.4575], ["O", 0.2127, 0.0953, 0.5232], ["Al", 0.247, 0.653, 0.1489], ["O", 0.7737, 0.8886, 0.209], ["O", 0.8189, 0.5454, 0.577], ["O", 0.8499, 0.1157, 0.1475], ["Sc", 0.3749, 0.1516, 0.4735], ["Al", 0.4744, 0.593, 0.3145], ["O", 0.6052, 0.6794, 0.6149], ["Al", 0.7466, 0.197, 0.4263], ["Al", 0.3644, 0.735, 0.9036], ["O", 0.1014, 0.2273, 0.7015], ["O", 0.417, 0.9575, 0.4928], ["O", 0.8233, 0.848, 0.643], ["O", 0.5264, 0.4036, 0.9514], ["Sc", 0.5143, 0.5589, 0.0511], ["O", 0.7508, 0.0131, 0.9557], ["O", 0.0307, 0.7125, 0.9491], ["Al", 0.7107, 0.951, 0.3336], ["Al", 0.3414, 0.8337, 0.4137], ["O", 0.0748, 0.9848, 0.3316], ["O", 0.6761, 0.6073, 0.0241], ["O", 0.0239, 0.539, 0.3953], ["O", 0.1217, 0.1205, 0.1505], ["Al", 0.5606, 0.2504, 0.9704], ["Al", 0.4822, 0.0833, 0.1981], ["O", 0.62, 0.4103, 0.7318], ["O", 0.3262, 0.8498, 0.2587], ["O", 0.3103, 0.0719, 0.7543], ["O", 0.0093, 0.0272, 0.5727], ["O", 0.3148, 0.5684, 0.2626], ["Sc", 0.4647, 0.4682, 0.7934], ["O", 0.0211, 0.411, 0.5834], ["O", 0.9347, 0.1841, 0.9221], ["Al", 0.3801, 0.2098, 0.7613], ["O", 0.2323, 0.5092, 0.5081], ["Sc", 0.0225, 0.3209, 0.8246], ["O", 0.205, 0.8397, 0.4925], ["O", 0.5706, 0.0067, 0.2945], ["Sc", 0.8769, 0.418, 0.473], ["O", 0.863, 0.3727, 0.7795], ["O", 0.4467, 0.5159, 0.6132], ["O", 0.9105, 0.2401, 0.4345], ["Sc", 0.0675, 0.2291, 0.5291], ["O", 0.4312, 0.1822, 0.9077], ["Al", 0.6579, 0.4281, 0.2994], ["O", 0.6317, 0.1207, 0.5058], ["O", 0.3305, 0.3568, 0.7296], ["Al", 0.2223, 0.2023, 0.242], ["O", 0.124, 0.2519, 0.3542], ["Al", 0.7268, 0.218, 0.1471], ["O", 0.5364, 0.7079, 0.2237], ["O", 0.4729, 0.1938, 0.6389], ["O", 0.6677, 0.217, 0.8549], ["O", 0.1174, 0.737, 0.1726], ["O", 0.2344, 0.6849, 0.8304], ["O", 0.581, 0.5128, 0.411], ["O", 0.4216, 0.9863, 0.0924], ["Al", 0.4576, 0.666, 0.5753], ["Al", 0.8029, 0.1283, 0.8618], ["Al", 0.971, 0.7503, 0.0898], ["Al", 0.9437, 0.5396, 0.2599], ["O", 0.2217, 0.8891, 0.0131], ["Al", 0.0634, 0.1589, 0.008], ["O", 0.1834, 0.8854, 0.737], ["O", 0.7952, 0.1037, 0.7057], ["Sc", 0.5993, 0.9196, 0.9114], ["O", 0.1486, 0.0722, 0.9126], ["O", 0.5435, 0.4776, 0.2044], ["O", 0.6693, 0.7915, 0.8209], ["Sc", 0.9215, 0.5401, 0.7225], ["Al", 0.0881, 0.546, 0.5352], ["O", 0.991, 0.915, 0.0795], ["O", 0.9743, 0.9753, 0.7981], ["Al", 0.7465, 0.6989, 0.9155], ["O", 0.3574, 0.1352, 0.2842], ["O", 0.8102, 0.4723, 0.3093]]}, "structure_after_r2scan": {"lattice_angstrom": [[10.895, 0.032, -0.128], [0.032, 11.385, -0.134], [-0.128, -0.134, 11.657]], "sites_fractional": [["O", 0.57, 0.1655, 0.1054], ["O", 0.4559, 0.6274, 0.8911], ["O", 0.897, 0.6667, 0.1851], ["O", 0.1218, 0.3068, 0.9863], ["O", 0.2108, 0.5495, 0.0376], ["O", 0.382, 0.7145, 0.0828], ["O", 0.5736, 0.8479, 0.063], ["Sc", 0.182, 0.9322, 0.1681], ["Sc", 0.6561, 0.2253, 0.6643], ["O", 0.8126, 0.5661, 0.8458], ["O", 0.6869, 0.2754, 0.29], ["O", 0.7165, 0.3256, 0.5222], ["O", 0.2895, 0.2956, 0.5072], ["O", 0.071, 0.4897, 0.8297], ["Al", 0.1973, 0.7362, 0.6978], ["O", 0.3491, 0.7472, 0.6498], ["Al", 0.5854, 0.9687, 0.5238], ["Al", 0.6763, 0.7888, 0.6792], ["Sc", 0.1183, 0.0519, 0.7134], ["Sc", 0.3844, 0.9193, 0.6887], ["O", 0.7968, 0.0746, 0.3496], ["Sc", 0.1953, 0.4476, 0.3282], ["Sc", 0.075, 0.8858, 0.9006], ["Al", 0.8791, 0.9621, 0.661], ["Sc", 0.7426, 0.3975, 0.8779], ["Sc", 0.6443, 0.4941, 0.5785], ["Al", 0.8387, 0.9667, 0.0791], ["O", 0.8222, 0.7927, 0.0171], ["O", 0.4241, 0.702, 0.4314], ["Al", 0.1636, 0.4111, 0.0883], ["Al", 0.3178, 0.4158, 0.5949], ["Al", 0.1121, 0.962, 0.4667], ["O", 0.426, 0.8865, 0.8627], ["O", 0.0589, 0.4634, 0.1909], ["Sc", 0.719, 0.733, 0.1583], ["Sc", 0.9673, 0.1298, 0.2911], ["Al", 0.4738, 0.8354, 0.1829], ["O", 0.5743, 0.9158, 0.6676], ["O", 0.0756, 0.651, 0.6445], ["O", 0.7183, 0.3206, 0.0401], ["Sc", 0.3214, 0.0288, 0.938], ["O", 0.2665, 0.3473, 0.1869], ["Al", 0.1315, 0.6015, 0.9128], ["O", 0.6745, 0.881, 0.4407], ["O", 0.2044, 0.0844, 0.5204], ["Al", 0.2517, 0.6592, 0.1528], ["O", 0.7837, 0.8954, 0.2029], ["O", 0.8197, 0.5374, 0.576], ["O", 0.8537, 0.1216, 0.1406], ["Sc", 0.3814, 0.144, 0.4874], ["Al", 0.4778, 0.5993, 0.3162], ["O", 0.601, 0.6698, 0.6155], ["Al", 0.7391, 0.1989, 0.4233], ["Al", 0.3561, 0.7548, 0.9295], ["O", 0.0978, 0.2212, 0.6939], ["O", 0.4199, 0.9548, 0.5004], ["O", 0.8228, 0.8241, 0.6515], ["O", 0.5228, 0.4034, 0.9441], ["Sc", 0.5118, 0.5556, 0.0468], ["O", 0.756, 0.0116, 0.9513], ["O", 0.0277, 0.7126, 0.9497], ["Al", 0.7019, 0.955, 0.3176], ["Al", 0.3407, 0.8356, 0.4149], ["O", 0.0785, 0.9923, 0.3212], ["O", 0.6793, 0.6102, 0.031], ["O", 0.027, 0.5435, 0.3906], ["O", 0.1163, 0.1318, 0.1509], ["Al", 0.5697, 0.2505, 0.9699], ["Al", 0.4657, 0.092, 0.1967], ["O", 0.6233, 0.4092, 0.7325], ["O", 0.3337, 0.8579, 0.2643], ["O", 0.3069, 0.0729, 0.749], ["O", 0.0009, 0.9943, 0.5711], ["O", 0.3122, 0.576, 0.2667], ["Sc", 0.4648, 0.4806, 0.798], ["O", 0.035, 0.4182, 0.5743], ["O", 0.9338, 0.1935, 0.9167], ["Al", 0.3784, 0.2127, 0.7643], ["O", 0.2419, 0.516, 0.4997], ["Sc", 0.0355, 0.3168, 0.8226], ["O", 0.1979, 0.8353, 0.4767], ["O", 0.5492, 0.9743, 0.2541], ["Sc", 0.8811, 0.414, 0.4689], ["O", 0.8718, 0.3639, 0.7626], ["O", 0.4417, 0.5114, 0.6185], ["O", 0.9157, 0.2371, 0.4384], ["Sc", 0.0999, 0.2432, 0.5213], ["O", 0.4352, 0.1805, 0.9045], ["Al", 0.652, 0.4305, 0.2974], ["O", 0.6143, 0.1193, 0.4938], ["O", 0.3266, 0.3621, 0.7418], ["Al", 0.2288, 0.2096, 0.2403], ["O", 0.1222, 0.2629, 0.3424], ["Al", 0.7225, 0.2175, 0.148], ["O", 0.5585, 0.7159, 0.2451], ["O", 0.4749, 0.1949, 0.6473], ["O", 0.6774, 0.2144, 0.8483], ["O", 0.1268, 0.7544, 0.1671], ["O", 0.2361, 0.6834, 0.8378], ["O", 0.5717, 0.5047, 0.412], ["O", 0.345, 0.0369, 0.1095], ["Al", 0.4475, 0.6582, 0.5716], ["Al", 0.8163, 0.109, 0.848], ["Al", 0.9789, 0.7582, 0.09], ["Al", 0.9416, 0.5437, 0.2587], ["O", 0.2384, 0.8696, 0.9878], ["Al", 0.0622, 0.1641, 0.0088], ["O", 0.1777, 0.8821, 0.7418], ["O", 0.782, 0.0879, 0.6939], ["Sc", 0.6084, 0.9066, 0.9164], ["O", 0.1432, 0.0675, 0.9154], ["O", 0.5408, 0.4887, 0.2035], ["O", 0.6709, 0.7708, 0.8299], ["Sc", 0.9268, 0.5323, 0.7186], ["Al", 0.0927, 0.5564, 0.5285], ["O", 0.0001, 0.9221, 0.0702], ["O", 0.9567, 0.9861, 0.7974], ["Al", 0.7575, 0.684, 0.9228], ["O", 0.3689, 0.1561, 0.3057], ["O", 0.8089, 0.4751, 0.3085]]}, "run_times": ["r²SCAN and HSE06 on the channel's crystal in our DFT code (8 atoms): 279 s on 16 vCPUs (AMD EPYC).", "melt and quench of the insulator on the channel with PET-MAD, 10 runs (260 atoms): 1,115 to 1,648 s each on 16 vCPUs (AMD EPYC).", "r²SCAN relaxation of the stack in our DFT code, 10 runs (260 atoms): 337 to 635 s each on 16 vCPUs (Intel Xeon).", "melt, quench and vibrations of the glass with PET-MAD, on its energy's gradient, 6 runs (120 atoms): 4,727 to 6,470 s each on 4 vCPUs (AMD EPYC).", "r²SCAN relaxation of the glass in our DFT code, 6 runs (120 atoms): 96 to 236 s each on 16 vCPUs (AMD EPYC, Intel Xeon).", "levels of the glass in our DFT code, once with HSE06 and twice with dielectric-dependent PBE0, 6 runs (120 atoms): 203 to 585 s each on 16 vCPUs (AMD EPYC, Intel Xeon)."]}